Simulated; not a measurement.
{"formula": "MoN", "space_group": "P6_3/mmc", "property": "pair of antisites", "of": {"defect": "Mo and N on each other's sites", "ends_as": "another defect, in which an exchanged atom lies far from the site that it was given", "charge": 0}, "method": {"name": "r²SCAN supercell, relaxed in a fixed cell", "program": "dft", "known_error": "It wasn't checked against measurement; in seven tests a larger cell changed it by up to 0.34 eV, and may change it by more where the two atoms aren't neighbours or leave their sites."}, "notes": ["Two nearby atoms of unlike elements, from among Mo and N, were exchanged in a supercell of 96 atoms that repeats every 9.9 Å, and all atoms were relaxed in the fixed cell.", "An element's sites are numbered in the order in which the structure lists them."], "caution": "The crystal's structure or ground state is in some doubt; see the notes after the results.", "structure": {"cell": {"a": 2.846, "c": 11.391}, "sites": [["Mo", "2a", 0, 0, 0], ["Mo", "2b", 0, 0, 0.25], ["N", "4f", "1/3", "2/3", 0.1301]], "relaxed_in": "r²SCAN", "starting_structure": "a calculated one from the Materials Project"}, "values": {"energy_to_exchange_two_nearby_atoms_eV": 10.38}, "ground_state": {"method": "r²SCAN", "program": "dft", "energy_above_hull_meV_per_atom": 47, "magnetic_order": "none"}, "notes_on_the_results": {"notes": ["The cheapest pair that stays exchanged is Mo1–N (3.61 Å), whose exchange takes 10.38 eV.", "The exchanged N ends 1.5 Å from the site that it was given, so the energy is that of what the swap turns into, and not of a plain pair of antisites. The distances that shorten by 0.4 Å or more, to under 3.6 Å, are 2 Mo–N from 2.85 to 2.00 Å, 1 N–N from 2.21 to 1.31 Å, 2 Mo–N from 3.39 to 2.99 Å, 2 Mo–N from 4.03 to 3.02 Å, 1 Mo–N from 4.93 to 3.08 Å, 1 N–N from 3.61 to 2.77 Å and 4 more, which may include new bonds. One N atom moves by 1.5 Å.", "A learned potential (PET-OMat) gave DFT its first guesses. It also pushed the atoms around this pair to look for other minima, and the lowest that it reached in that way went back in DFT. Also relaxed: Mo2–N (3.56 Å), 0.93 eV higher. Mo1–N (2.21 Å) and Mo2–N (2.14 Å) don't count, since on relaxing one of the two atoms goes back to its own site. The relaxation kept any symmetry that the pair has, which may be all that stops its atoms from going back.", "The remaining notes are on the crystal's structure and ground state.", "Another structure of this formula, a measured one (COD 1532798) in space group P6_3mc, lies 14 meV per atom below the crystal."]}, "run_times": {"this_property": ["The learned potential PET-OMat, relaxations of a supercell with an antisite pair, 2 runs (96 atoms, 2 defect positions): 41 s to 2.8 min each on 16 vCPUs.", "r²SCAN relaxation in a fixed cell, 6 runs (96 atoms, 3×3×3 k-mesh): from 13 min (5 steps) to 69 min (17 steps) on 16 vCPUs, summing to 3.4 h.", "r²SCAN single point, 11 runs (96 atoms): from 5.2 min (3×3×3 k-mesh, spin-polarised) to 24 min (180 k-points) on 16 vCPUs, summing to 2.0 h.", "r²SCAN single point, 2 runs (8 atoms): 3 s (324 k-points) and 7 s (2,160 k-points) on 4 vCPUs (AMD EPYC).", "Together these used 87 vCPU-hours.", "Its runs, timed or not, include those on the perfect crystal."]}}